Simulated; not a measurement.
{"material": "amorphous Hf₇₆Sr₂₄ oxide", "family": "amorphous high-κ oxides", "design": {"base": "Hf", "second": "Sr", "second_percent": 24, "third": null, "third_percent": 0, "fourth": null, "fourth_percent": 0, "nitrogen": 0}, "nominal_atomic_percent": {"Hf": 27.54, "O": 63.77, "Sr": 8.7}, "method": "One cell of this glass, which learned potentials quenched from the melt and DFT then relaxed. One cell's values scatter about the glass's. Springs kept the hot anions from pairing. So fast a quench leaves more disorder than a real glass has, and the composition may really crystallise or unmix. VASP then calculated the cells in r²SCAN+rVV10 at one k-point, without spin. A cell counts as relaxed if no force is over 0.15 eV/Å. A learned potential proposes how the ions follow a strain or a field, and directions in which it slides are pinned. That can leave one cell's modulus a fifth too high. The moduli are Voigt's averages, an upper bound. Neighbours are counted within 1.32 times the cation's usual distance to its three nearest anions, and their means are over the cations. The mean bond length averages each kind of bond's median. The formation energy is from the elements' crystals and molecules, whose runs had their own cutoff and k-meshes, with no correction. The electrons' responses are plain r²SCAN's. The spectrum is of independent electrons on a finer mesh, with the empty bands raised by HSE06's shift. Tauc's line is fitted where α is 30,000 to 200,000 per cm, and no gap is given where it ends well below the cells' lowest transitions. The index is at 633 nm, from ε∞ in a finite field, with that spectrum's dispersion.", "check_against_measurements": {"summary": "Against measurements on dense films and bulk glasses of oxides and oxynitrides, this method's mean error, and its root-mean-square error in a change, were: density 1% low and 5% (45 cases); Young's modulus 18% low and 21% (29 cases); index 1% high and 3% (34 cases); dielectric constant κ 3% low and 37% (76 cases); Tauc gap 13% low and 23% (31 cases, and 1 with no value). Over amorphous materials of all sorts, they were 1% high and 2% for 50 bond lengths, and 1% high and 13% for 53 coordination numbers. No formation energy or thermal conductivity was compared.", "properties": {"density": {"bar": "met", "least_change_taken_as_resolved": "12%"}, "Young's modulus": {"bar": "missed, with an error in a change of 21% (23% among films), against a bar of 11% and 64% for predicting no change", "least_change_taken_as_resolved": "26%"}, "refractive index": {"bar": "missed, with an error in a change of 4.1% among films, against a bar of 3.5% and 19% for predicting no change", "least_change_taken_as_resolved": "7%"}, "dielectric constant κ": {"bar": "missed, with an error in a change of 37% (45% among films), against a bar of 15% and 90% for predicting no change", "least_change_taken_as_resolved": "57%"}, "Tauc gap": {"bar": "missed, with an error in a change of 23%, against a bar of 9% and 39% for predicting no change", "least_change_taken_as_resolved": "26%"}, "mean bond length": {"bar": "missed, with an error in a change of 2.7% among films, against a bar of 2% and 22% for predicting no change", "least_change_taken_as_resolved": "4%"}, "mean coordination number": {"bar": "missed, with an error in a change of 13% (15% among films), against a bar of 10% and 69% for predicting no change", "least_change_taken_as_resolved": "17%"}}}, "atoms_in_the_cell": {"Hf": 28, "O": 65, "Sr": 9}, "density_g_per_cm3": 8.218, "youngs_modulus_gpa": 121.153, "mean_coordination": 6.378, "mean_bond_length_angstrom": 2.245, "formation_energy_ev_per_atom": -3.664, "static_dielectric_constant": 16.895, "refractive_index": 2.004, "tauc_gap_ev": 5.665, "bulk_modulus_gpa": 109.68, "shear_modulus_gpa": 46.034, "electronic_dielectric_constant": 3.902, "hse06_gap_between_levels_at_gamma_ev": 5.301, "failures": [], "structure_from_the_learned_potential": {"cubic_cell_side_angstrom": 11.145, "positions_angstrom": {"Hf": [[6.539, 10.312, 6.535], [10.044, 3.426, 9.197], [7.41, 2.781, 6.441], [3.308, 1.126, 1.155], [3.313, 6.024, 3.09], [9.897, 0.82, 6.466], [5.548, 3.004, 2.23], [9.078, 3.172, 3.78], [1.973, 2.697, 4.021], [4.684, 4.331, 6.894], [10.804, 0.658, 2.702], [8.398, 4.945, 0.736], [10.826, 6.415, 9.706], [4.378, 1.501, 5.497], [5.338, 9.979, 1.071], [4.788, 1.019, 8.953], [0.508, 0.018, 10.437], [6.248, 3.681, 9.821], [1.693, 0.063, 6.806], [4.119, 7.361, 6.615], [9.424, 9.157, 8.22], [2.177, 8.662, 8.91], [5.961, 8.777, 9.368], [5.303, 6.443, 0.887], [0.466, 7.887, 6.205], [1.81, 7.626, 0.696], [7.132, 0.206, 3.403], [9.601, 9.328, 4.4]], "O": [[10.169, 5.255, 8.164], [10.924, 10.226, 6.985], [9.17, 7.512, 9.551], [3.59, 10.426, 1.963], [1.888, 1.401, 10.972], [2.31, 8.867, 6.731], [8.435, 10.802, 7.373], [4.713, 7.528, 2.566], [3.284, 6.86, 4.888], [10.405, 1.743, 10.288], [3.224, 5.57, 7.481], [6.503, 1.703, 9.692], [11.047, 7.213, 0.63], [3.518, 0.873, 7.292], [5.454, 10.343, 8.353], [3.066, 3.277, 5.713], [6.944, 9.842, 10.762], [8.354, 4.213, 5.364], [6.052, 1.191, 6.949], [7.715, 9.854, 4.932], [5.628, 6.073, 6.358], [2.501, 0.616, 4.967], [0.248, 8.014, 8.306], [9.138, 2.459, 7.59], [3.971, 2.15, 3.295], [4.456, 3.137, 8.656], [1.872, 9.327, 10.82], [10.623, 0.091, 4.637], [1.974, 4.444, 3.046], [9.089, 7.902, 3.211], [5.994, 0.786, 1.706], [4.338, 0.143, 10.713], [5.395, 5.469, 10.25], [6.633, 4.11, 7.795], [3.194, 6.05, 0.882], [9.781, 2.152, 1.987], [8.979, 10.724, 2.718], [4.956, 8.225, 11.129], [7.321, 8.509, 7.917], [1.717, 10.653, 8.777], [4.103, 8.063, 8.601], [5.103, 4.968, 2.531], [6.889, 3.625, 0.756], [0.549, 1.646, 6.991], [5.558, 0.087, 4.721], [0.422, 8.751, 4.438], [9.918, 10.205, 9.839], [9.163, 4.759, 2.56], [8.211, 4.1, 9.88], [6.6, 9.567, 2.507], [1.917, 7.452, 2.664], [10.216, 4.863, 10.987], [11.08, 2.828, 4.324], [5.253, 8.833, 5.875], [1.54, 1.537, 2.399], [7.363, 6.607, 0.968], [0.459, 6.095, 5.597], [11.142, 10.623, 1.158], [5.601, 3.194, 5.446], [0.853, 3.95, 9.396], [1.753, 6.838, 9.893], [4.288, 2.831, 0.615], [9.545, 8.126, 6.212], [8.425, 1.475, 5.143], [7.255, 2.376, 3.18]], "Sr": [[8.201, 0.91, 0.007], [6.665, 7.644, 3.971], [0.644, 3.29, 0.792], [9.016, 8.737, 0.831], [1.072, 4.247, 6.898], [3.049, 4.739, 9.919], [3.024, 9.315, 3.992], [8.123, 6.113, 7.201], [10.95, 6.342, 3.283]]}}, "structure_relaxed_by_dft": {"cubic_cell_side_angstrom": 11.131, "positions_angstrom": {"Hf": [[6.529, 10.297, 6.539], [10.03, 3.43, 9.199], [7.403, 2.768, 6.455], [3.322, 1.126, 1.16], [3.302, 6.01, 3.077], [9.892, 0.822, 6.457], [5.549, 2.999, 2.231], [9.061, 3.171, 3.775], [1.969, 2.692, 4.021], [4.675, 4.328, 6.875], [10.808, 0.652, 2.705], [8.384, 4.948, 0.728], [10.813, 6.427, 9.7], [4.379, 1.498, 5.48], [5.33, 9.959, 1.073], [4.764, 1.014, 8.942], [0.524, 0.019, 10.418], [6.226, 3.667, 9.821], [1.693, 0.058, 6.782], [4.11, 7.348, 6.612], [9.407, 9.156, 8.204], [2.171, 8.661, 8.895], [5.957, 8.754, 9.358], [5.291, 6.435, 0.884], [0.46, 7.87, 6.199], [1.816, 7.626, 0.692], [7.125, 0.199, 3.403], [9.584, 9.314, 4.383]], "O": [[10.165, 5.253, 8.162], [10.919, 10.223, 6.992], [9.138, 7.504, 9.531], [3.578, 10.409, 1.965], [1.894, 1.406, 10.964], [2.302, 8.849, 6.722], [8.423, 10.806, 7.369], [4.696, 7.538, 2.555], [3.285, 6.839, 4.879], [10.403, 1.745, 10.277], [3.216, 5.575, 7.471], [6.482, 1.691, 9.683], [11.034, 7.205, 0.627], [3.519, 0.859, 7.266], [5.452, 10.335, 8.359], [3.073, 3.284, 5.702], [6.931, 9.826, 10.753], [8.334, 4.205, 5.358], [6.043, 1.191, 6.944], [7.709, 9.833, 4.94], [5.626, 6.064, 6.343], [2.499, 0.625, 4.946], [0.24, 8.015, 8.303], [9.136, 2.462, 7.581], [3.966, 2.158, 3.287], [4.446, 3.132, 8.638], [1.855, 9.334, 10.802], [10.625, 0.083, 4.643], [1.957, 4.438, 3.035], [9.07, 7.869, 3.209], [5.959, 0.788, 1.717], [4.334, 0.134, 10.709], [5.388, 5.473, 10.226], [6.62, 4.103, 7.792], [3.183, 6.037, 0.886], [9.778, 2.143, 1.992], [8.983, 10.701, 2.737], [4.936, 8.213, 11.114], [7.308, 8.514, 7.887], [1.737, 10.656, 8.76], [4.101, 8.066, 8.588], [5.094, 4.971, 2.529], [6.885, 3.627, 0.762], [0.562, 1.65, 6.972], [5.561, 0.082, 4.714], [0.415, 8.726, 4.43], [9.912, 10.204, 9.824], [9.152, 4.754, 2.549], [8.195, 4.088, 9.871], [6.607, 9.55, 2.505], [1.917, 7.451, 2.659], [10.202, 4.859, 10.963], [11.061, 2.818, 4.324], [5.241, 8.824, 5.863], [1.545, 1.535, 2.397], [7.345, 6.61, 0.967], [0.443, 6.073, 5.588], [11.125, 10.615, 1.153], [5.604, 3.185, 5.436], [0.858, 3.934, 9.388], [1.756, 6.839, 9.88], [4.306, 2.836, 0.598], [9.538, 8.129, 6.219], [8.406, 1.47, 5.134], [7.256, 2.366, 3.164]], "Sr": [[8.205, 0.897, 11.117], [6.648, 7.616, 3.976], [0.64, 3.291, 0.803], [8.984, 8.724, 0.839], [1.058, 4.226, 6.894], [3.04, 4.734, 9.905], [3.057, 9.293, 3.989], [8.112, 6.104, 7.202], [10.942, 6.331, 3.273]]}}, "run_times": ["melt and quench on the learned potential PET-MAD-S 1.6 (with VASP's single points, to correct its pressure), 6 runs (99 to 102 atoms): 6,601 to 10,725 s each on 4 vCPUs (AMD EPYC).", "r²SCAN+rVV10 relaxation in VASP, 6 runs (99 to 102 atoms): 475 to 1,347 s each on 16 vCPUs (AMD EPYC, Intel Xeon).", "r²SCAN response to a field in VASP, 4 runs (100 to 102 atoms): 1,695 to 5,933 s each on 16 vCPUs (AMD EPYC, Intel Xeon).", "r²SCAN+rVV10 force constants in VASP, 4 runs (100 to 102 atoms): 887 to 1,777 s each on 16 vCPUs (AMD EPYC, Intel Xeon).", "r²SCAN+rVV10 elastic constants in VASP, 6 runs (99 to 102 atoms): 912 to 1,689 s each on 16 vCPUs (AMD EPYC, Intel Xeon).", "HSE06 levels in VASP, 4 runs (100 to 102 atoms): 332 to 746 s each on 16 vCPUs (AMD EPYC).", "r²SCAN optical spectrum in VASP, 4 runs (100 to 102 atoms): 621 to 1,108 s each on 16 vCPUs (AMD EPYC)."]}